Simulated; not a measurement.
{"material": "amorphous Si₅₆B₂₄Sr₂₀ oxide", "family": "silicate glasses and oxynitrides", "design": {"base": "Si", "second": "Sr", "second_percent": 20, "third": "B", "third_percent": 24, "fourth": null, "fourth_percent": 0, "nitrogen": 0}, "nominal_atomic_percent": {"B": 8.96, "O": 62.69, "Si": 20.9, "Sr": 7.46}, "method": "One cell of this glass, which learned potentials quenched from the melt and DFT then relaxed. One cell's values scatter about the glass's. Springs kept the hot anions from pairing. So fast a quench leaves more disorder than a real glass has, and the composition may really crystallise or unmix. VASP then calculated the cells in r²SCAN+rVV10 at one k-point, without spin. A learned potential proposes how the ions follow a strain or a field, and directions in which it slides are pinned. That can leave one cell's modulus a fifth too high. The moduli are Voigt's averages, an upper bound. Neighbours are counted within 1.32 times the cation's usual distance to its three nearest anions, and their means are over the cations. The mean bond length averages each kind of bond's median. The formation energy is from the elements' crystals and molecules, with no correction. The electrons' responses are plain r²SCAN's. The spectrum is of independent electrons on a finer mesh, with the empty bands raised by HSE06's shift. Tauc's line is fitted where α is 30,000 to 200,000 per cm, and no gap is given where it ends well below the cells' lowest transitions. The index is at 633 nm, from ε∞ in a finite field, with that spectrum's dispersion.", "check_against_measurements": {"summary": "Against measurements on dense films and bulk glasses of oxides and oxynitrides, this method's mean error, and its root-mean-square error in a change, were: density 1% low and 5% (45 cases); Young's modulus 18% low and 21% (29 cases); index 1% high and 3% (34 cases); dielectric constant κ 3% low and 37% (76 cases); Tauc gap 13% low and 23% (31 cases, and 1 with no value). Over amorphous materials of all sorts, they were 1% high and 2% for 50 bond lengths, and 1% high and 13% for 53 coordination numbers. No formation energy or thermal conductivity was compared.", "properties": {"density": {"bar": "met", "least_change_taken_as_resolved": "12%"}, "Young's modulus": {"bar": "missed, with an error in a change of 21% (23% among films), against a bar of 11% and 64% for predicting no change", "least_change_taken_as_resolved": "26%"}, "refractive index": {"bar": "missed, with an error in a change of 4.1% among films, against a bar of 3.5% and 19% for predicting no change", "least_change_taken_as_resolved": "7%"}, "dielectric constant κ": {"bar": "missed, with an error in a change of 37% (45% among films), against a bar of 15% and 90% for predicting no change", "least_change_taken_as_resolved": "57%"}, "Tauc gap": {"bar": "missed, with an error in a change of 23%, against a bar of 9% and 39% for predicting no change", "least_change_taken_as_resolved": "26%"}, "mean bond length": {"bar": "missed, with an error in a change of 2.7% among films, against a bar of 2% and 22% for predicting no change", "least_change_taken_as_resolved": "4%"}, "mean coordination number": {"bar": "missed, with an error in a change of 13% (15% among films), against a bar of 10% and 69% for predicting no change", "least_change_taken_as_resolved": "17%"}}}, "atoms_in_the_cell": {"B": 10, "O": 64, "Si": 21, "Sr": 7}, "density_g_per_cm3": 2.733, "youngs_modulus_gpa": 47.56, "mean_coordination": 4.289, "mean_bond_length_angstrom": 1.866, "formation_energy_ev_per_atom": -2.945, "static_dielectric_constant": 6.524, "refractive_index": 1.542, "tauc_gap_ev": 6.799, "bulk_modulus_gpa": 35.596, "shear_modulus_gpa": 18.617, "electronic_dielectric_constant": 2.347, "hse06_gap_between_levels_at_gamma_ev": 6.014, "failures": [], "structure_from_the_learned_potential": {"cubic_cell_side_angstrom": 11.288, "positions_angstrom": {"B": [[7.611, 2.982, 7.953], [10.574, 4.581, 7.49], [6.938, 9.982, 9.838], [9.536, 1.127, 0.753], [5.539, 4.449, 8.134], [1.403, 10.192, 10.035], [10.02, 0.214, 7.006], [3.271, 1.329, 7.944], [11.107, 0.863, 2.359], [5.797, 9.489, 0.756]], "O": [[0.135, 3.635, 7.563], [6.603, 11.286, 2.947], [1.128, 6.327, 3.991], [8.262, 3.02, 6.634], [4.939, 4.764, 6.946], [4.17, 6.959, 5.692], [9.059, 0.453, 5.919], [11.129, 1.868, 9.409], [6.152, 9.006, 1.992], [4.209, 1.425, 8.901], [8.936, 2.596, 4.221], [3.676, 10.693, 4.486], [11.191, 1.105, 6.862], [3.159, 7.408, 8.034], [6.757, 9.476, 11.109], [3.478, 0.6, 6.812], [6.109, 4.666, 0.315], [11.095, 10.998, 3.064], [8.697, 2.91, 8.993], [4.547, 9.998, 0.514], [6.777, 1.367, 5.121], [2.204, 3.462, 2.472], [2.237, 9.01, 1.336], [10.514, 10.112, 7.046], [4.332, 9.409, 6.68], [0.919, 6.836, 0.443], [10.95, 8.628, 1.781], [6.052, 2.285, 10.482], [5.94, 7.601, 7.557], [8.748, 9.926, 2.211], [0.086, 2.079, 2.862], [4.611, 1.654, 3.482], [9.964, 6.464, 10.37], [2.917, 0.211, 2.043], [0.651, 8.088, 7.654], [4.789, 4.296, 9.241], [0.609, 9.204, 10.579], [8.941, 4.168, 1.984], [9.002, 1.09, 10.803], [1.506, 5.782, 6.606], [2.139, 1.511, 4.279], [6.927, 4.277, 8.186], [10.092, 8.936, 4.258], [9.771, 5.521, 7.422], [6.107, 11.029, 9.415], [1.096, 6.069, 9.193], [5.737, 5.126, 4.475], [2.123, 2.062, 8.148], [1.354, 10.442, 8.7], [1.778, 9.956, 6.16], [9.293, 0.419, 8.253], [7.824, 9.45, 9.033], [6.706, 1.848, 7.993], [0.812, 3.834, 4.773], [2.263, 10.925, 10.843], [3.19, 4.729, 4.876], [3.838, 3.351, 0.238], [0.099, 4.411, 11.133], [6.787, 2.685, 2.801], [8.812, 1.515, 1.822], [8.763, 6.68, 4.055], [7.46, 9.11, 4.31], [8.541, 8.01, 6.329], [10.859, 0.784, 0.967]], "Si": [[1.637, 5.28, 5.03], [0.74, 9.689, 7.35], [0.866, 8.412, 0.718], [6.204, 1.4, 3.607], [1.357, 2.803, 3.632], [8.315, 1.839, 5.525], [4.459, 7.778, 7.071], [0.539, 2.081, 7.936], [3.306, 0.68, 3.564], [3.037, 10.347, 0.9], [5.175, 3.695, 10.744], [7.252, 9.809, 2.864], [8.437, 2.86, 2.684], [8.765, 8.103, 4.758], [3.294, 10.476, 6.05], [1.665, 6.794, 7.86], [9.507, 1.544, 9.339], [4.548, 5.386, 5.48], [5.803, 1.311, 9.223], [10.228, 9.645, 2.833], [0.167, 5.887, 10.558]], "Sr": [[8.401, 4.579, 10.893], [6.956, 9.878, 6.841], [10.586, 5.898, 2.626], [9.522, 7.936, 8.516], [1.633, 2.634, 0.191], [7.613, 5.597, 6.023], [4.587, 4.232, 2.429]]}}, "structure_relaxed_by_dft": {"cubic_cell_side_angstrom": 11.236, "positions_angstrom": {"B": [[7.594, 2.966, 7.944], [10.537, 4.563, 7.541], [6.957, 9.913, 9.855], [9.479, 1.043, 0.726], [5.51, 4.394, 8.127], [1.381, 10.126, 9.943], [9.954, 0.231, 6.887], [3.283, 1.297, 7.869], [11.048, 0.837, 2.37], [5.767, 9.504, 0.828]], "O": [[0.159, 3.629, 7.615], [6.574, 0.031, 3.001], [1.134, 6.352, 4.014], [8.255, 3.034, 6.625], [4.939, 4.738, 6.934], [4.165, 6.902, 5.644], [8.976, 0.482, 5.811], [11.082, 1.75, 9.356], [6.09, 8.988, 2.066], [4.193, 1.321, 8.858], [8.872, 2.645, 4.154], [3.671, 10.676, 4.381], [11.101, 1.157, 6.773], [3.171, 7.412, 7.983], [6.76, 9.519, 11.162], [3.519, 0.613, 6.711], [6.035, 4.633, 0.303], [11.044, 10.944, 3.114], [8.669, 2.849, 8.992], [4.522, 10.012, 0.559], [6.687, 1.51, 5.091], [2.124, 3.534, 2.458], [2.217, 8.991, 1.33], [10.474, 10.092, 6.902], [4.364, 9.37, 6.579], [0.96, 6.77, 0.496], [10.881, 8.604, 1.751], [6.029, 2.205, 10.468], [5.946, 7.548, 7.51], [8.697, 9.906, 2.256], [0.055, 2.078, 2.824], [4.557, 1.707, 3.401], [9.945, 6.461, 10.423], [2.819, 0.284, 1.987], [0.665, 8.06, 7.53], [4.733, 4.166, 9.201], [0.614, 9.114, 10.495], [8.916, 4.186, 1.896], [8.968, 0.894, 10.718], [1.513, 5.727, 6.613], [2.101, 1.551, 4.254], [6.911, 4.263, 8.213], [10.074, 8.836, 4.25], [9.727, 5.501, 7.496], [6.148, 10.935, 9.33], [1.099, 6.126, 9.173], [5.728, 5.046, 4.455], [2.125, 2.015, 8.064], [1.316, 10.39, 8.609], [1.81, 9.931, 6.07], [9.205, 0.379, 8.142], [7.834, 9.311, 9.09], [6.664, 1.85, 7.954], [0.746, 3.851, 4.765], [2.236, 10.867, 10.75], [3.162, 4.666, 4.879], [3.799, 3.234, 0.264], [0.142, 4.339, 10.993], [6.741, 2.717, 2.709], [8.754, 1.539, 1.747], [8.704, 6.609, 4.087], [7.439, 9.064, 4.36], [8.552, 7.962, 6.364], [10.798, 0.698, 0.982]], "Si": [[1.623, 5.267, 5.027], [0.741, 9.658, 7.23], [0.861, 8.358, 0.712], [6.148, 1.471, 3.564], [1.297, 2.834, 3.611], [8.252, 1.898, 5.466], [4.472, 7.747, 7.004], [0.539, 2.055, 7.895], [3.258, 0.736, 3.504], [2.996, 10.337, 0.881], [5.128, 3.603, 10.72], [7.209, 9.785, 2.927], [8.387, 2.888, 2.604], [8.74, 8.038, 4.786], [3.329, 10.44, 5.951], [1.68, 6.788, 7.817], [9.452, 1.451, 9.285], [4.536, 5.32, 5.455], [5.786, 1.262, 9.182], [10.184, 9.591, 2.848], [0.197, 5.852, 10.538]], "Sr": [[8.311, 4.639, 10.79], [7.01, 9.851, 6.895], [10.54, 5.886, 2.64], [9.578, 7.901, 8.537], [1.595, 2.55, 0.224], [7.556, 5.592, 6.068], [4.51, 4.307, 2.388]]}}, "run_times": ["melt and quench on the learned potential PET-MAD-S 1.6 (with VASP's single points, to correct its pressure), 6 runs (99 to 102 atoms): 6,431 to 7,365 s each on 4 vCPUs (AMD EPYC).", "r²SCAN+rVV10 relaxation in VASP, 6 runs (99 to 102 atoms): 413 to 1,001 s each on 16 vCPUs (AMD EPYC).", "r²SCAN response to a field in VASP, 4 runs (99 to 102 atoms): 853 to 1,645 s each on 16 vCPUs (AMD EPYC, Intel Xeon).", "r²SCAN+rVV10 force constants in VASP, 4 runs (99 to 102 atoms): 310 to 491 s each on 16 vCPUs (AMD EPYC, Intel Xeon).", "r²SCAN+rVV10 elastic constants in VASP, 6 runs (99 to 102 atoms): 710 to 1,351 s each on 16 vCPUs (AMD EPYC, Intel Xeon).", "HSE06 levels in VASP, 4 runs (99 to 102 atoms): 139 to 243 s each on 16 vCPUs (AMD EPYC, Intel Xeon).", "r²SCAN optical spectrum in VASP, 4 runs (99 to 102 atoms): 451 to 859 s each on 16 vCPUs (AMD EPYC, Intel Xeon).", "r²SCAN response to a field in VASP (again, by damped steps, as the Born charges had missed their sum rule), 2 runs (99 to 102 atoms): 991 to 1,002 s each on 16 vCPUs (Intel Xeon)."]}